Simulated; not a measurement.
{"formula": "Co6(P3O10)(P2O7)2", "space_group": "P2_1/m", "property": "Bader charges", "method": {"name": "r²SCAN+U (U = 2.3 eV on Co), with Bader's analysis of the density", "program": "our DFT code", "known_error": "In our tests on over 100 crystals, our DFT code's and VASP's mean charges of an element differed by 0.01 e in the median, and by about 0.3 e at most, in perchlorates, where our DFT code's match a calculation with all the electrons."}, "notes": ["Sites are numbered by element in the order of the structure's list, and are given only where an element's atoms differ by 0.05 e or more.", "A Bader charge is not an oxidation state: in a salt it's usually smaller, and in an alloy it also counts how the atoms share the space.", "Our own script averages the atoms' charges, and gives any maximum of the density on a bond between two like atoms of a non-metal or metalloid to those atoms.", "Electrons between the atoms, as in an electride, count as an atom's unless the density has a maximum there.", "The remaining notes are on the crystal's structure and ground state.", "r²SCAN+U can choose the wrong magnetic order, or give one to a crystal that really has none."], "caution": "The crystal's structure or ground state is in some doubt; see the notes after the results.", "structure": {"cell": {"a": 5.28, "b": 26.49, "c": 6.336, "beta": 106.97}, "sites": [["Co", "4f", 0.1408, 0.1855, 0.278], ["Co", "4f", 0.2176, 0.0545, 0.689], ["Co", "4f", 0.1805, 0.5977, 0.0882], ["P", "2e", 0.571, 0.25, 0.1031], ["P", "4f", 0.2766, 0.1691, 0.81], ["P", "4f", 0.312, 0.025, 0.2058], ["P", "4f", 0.3076, 0.6082, 0.6291], ["O", "2e", 0.3706, 0.25, 0.2328], ["O", "2e", 0.8622, 0.25, 0.2214], ["O", "4f", 0.0872, 0.1649, 0.9515], ["O", "4f", 0.1543, 0.1929, 0.5901], ["O", "4f", 0.1416, 0.0482, 0.9896], ["O", "4f", 0.182, 0.0295, 0.3872], ["O", "4f", 0.1299, 0.5958, 0.3968], ["O", "4f", 0.1398, 0.6263, 0.775], ["O", "4f", 0.4219, 0.1194, 0.8016], ["O", "4f", 0.4, 0.5286, 0.1731], ["O", "4f", 0.4114, 0.5542, 0.7309], ["O", "4f", 0.4649, 0.1417, 0.3677], ["O", "4f", 0.5217, 0.2033, 0.9447]], "relaxed_in": "r²SCAN+U (U = 2.3 eV on Co)", "starting_structure": "a calculated one from the Materials Project"}, "values": {"mean_charges_e": {"Co": 1.57, "P": 3.89, "O": -1.53}, "charges_of_unlike_sites_e": {"Co1": 1.65, "Co2": 1.52, "Co3": 1.54, "O1": -1.51, "O2": -1.51, "O3": -1.5, "O4": -1.48, "O5": -1.52, "O6": -1.53, "O7": -1.52, "O8": -1.51, "O9": -1.48, "O10": -1.51, "O11": -1.62, "O12": -1.53, "O13": -1.61}, "mean_basin_volumes_Å3": {"Co": 9.5, "P": 2.8, "O": 14.1}}, "ground_state": {"method": "r²SCAN+U", "program": "our DFT code", "energy_above_hull_meV_per_atom": 11, "magnetic_order": "antiferromagnetic", "kind_of_order_is_decided_in_this_method": false}, "notes_on_the_results": {"notes": ["The basins leave out 2% of the cell, where the density is under 0.001 electrons per bohr³.", "The remaining notes are on the crystal's structure and ground state.", "The magnetic order is undecided, since the lowest states are too close to rank with confidence.", "The ground state's Fermi level lies about 0.1 eV below a gap of about 2.7 eV, with 2 holes between them for every 74 atoms. A functional without exact exchange, or a high symmetry, can spread out a carrier that the real crystal traps.", "The crystal comes out as a metal with its U, which suits insulators: a U favours moments, and an order of charges or orbitals that would open a gap can be missed."]}, "run_times": {"this_property": ["Our DFT code, r²SCAN+U single point with Bader charges (74 atoms, 108 k-points, spin-polarised): 33 min on 32 vCPUs (Intel Xeon)."]}}